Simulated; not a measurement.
{"formula": "Y2PdCu2", "space_group": "C2/m", "property": "Bader charges", "method": {"name": "r²SCAN, with Bader's analysis of the density", "program": "our DFT code", "known_error": "In our tests on over 100 crystals, our DFT code's and VASP's mean charges of an element differed by 0.01 e in the median, and by about 0.3 e at most, in perchlorates, where our DFT code's match a calculation with all the electrons."}, "notes": ["Sites are numbered by element in the order of the structure's list, and are given only where an element's atoms differ by 0.05 e or more.", "A Bader charge is not an oxidation state: in a salt it's usually smaller, and in an alloy it also counts how the atoms share the space.", "Our own script averages the atoms' charges, and gives any maximum of the density on a bond between two like atoms of a non-metal or metalloid to those atoms.", "Electrons between the atoms, as in an electride, count as an atom's unless the density has a maximum there."], "structure": {"cell": {"a": 10.189, "b": 4.038, "c": 10.7, "beta": 114.55}, "sites": [["Y", "4i", 0.0161, 0, 0.341], ["Y", "4i", 0.1922, 0, 0.116], ["Pd", "4i", 0.2847, 0, 0.6698], ["Cu", "4i", 0.3663, 0, 0.4451], ["Cu", "4i", 0.4767, 0, 0.1071]], "relaxed_in": "r²SCAN", "starting_structure": "a calculated one from the Alexandria database"}, "values": {"mean_charges_e": {"Y": 1.62, "Pd": -1.33, "Cu": -0.95}, "charges_of_unlike_sites_e": {"Y1": 1.66, "Y2": 1.58, "Cu1": -0.59, "Cu2": -1.32}, "mean_basin_volumes_Å3": {"Y": 16.7, "Pd": 24.1, "Cu": 21.3}}, "ground_state": {"method": "r²SCAN", "program": "our DFT code", "energy_above_hull_meV_per_atom": 55, "magnetic_order": "none"}, "run_times": {"this_property": ["Our DFT code, r²SCAN single point with Bader charges (10 atoms, 540 k-points): 17 s on 16 vCPUs (AMD EPYC)."]}}